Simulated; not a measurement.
{"formula": "FeSbS", "space_group": "Pbca", "property": "orbital make-up of the electronic states", "method": {"name": "r²SCAN, with Löwdin's projections of the states", "program": "our DFT code", "known_error": "In our tests on 61 crystals, our DFT code and VASP agreed within 0.05 eV on a centre and 1 point on a share nine times in ten, but another choice of orbitals often changes a share by 10 to 60% of itself, and typically moves a centre by 0.1 eV, or by 0.3 for an early metal's d and 0.7 for a metal's p."}, "notes": ["Our DFT code projects the states on free atoms' orbitals, made orthogonal by Löwdin's method, and our own script averages over energy, so counts and shares are approximate.", "A shell's centre is the mean energy of the middle 80% of its filled states, over all its element's atoms, and its marks are the means around their 10% and 90% points. Its count includes its share of the bonds, so a formally empty shell has one too.", "Energies are from the valence-band top, and states are counted down to −12 eV, or −17 for Sb 5s, Sb 5p and S 3p. A shell may have gaps between its marks, so its centre is a mean and needn't be a level. Weight in a distant band can pull a mark far out, and the centre too.", "The shares of the highest filled and the lowest empty state are means over any states that are degenerate with them. Those within 0.3 eV can differ, since a flatter band nearby can outweigh that state.", "The rest of the states lies in shells that aren't named, such as most elements' outer s, or in no orbital, as between the atoms. Most metals' empty p shells aren't projected on, so their neighbours' counts and shares take in part of that weight.", "These states are calculated without spin–orbit coupling, which would split Sb 5p."], "caution": "The crystal's structure or ground state is in some doubt; see the notes after the results.", "structure": {"cell": {"a": 5.905, "b": 5.927, "c": 11.184}, "sites": [["Fe", "8c", 0.0153, 0.1186, 0.1004], ["Sb", "8c", 0.1244, 0.0046, 0.3198], ["S", "8c", 0.1396, 0.7281, 0.5664]], "relaxed_in": "r²SCAN", "starting_structure": "a guess, made by putting other elements into another crystal's structure, and relaxing or resizing it with learned potentials"}, "values": {"filled_shells": {"Fe 3d": {"electrons_per_atom": 7.0, "centre_eV": -1.51, "lower_mark_eV": -4.4, "upper_mark_eV": -0.4}, "Sb 5s": {"electrons_per_atom": 1.7, "centre_eV": -9.15, "lower_mark_eV": -11.7, "upper_mark_eV": -4.3}, "Sb 5p": {"electrons_per_atom": 3.1, "centre_eV": -3.41, "lower_mark_eV": -8.7, "upper_mark_eV": -0.9}, "S 3p": {"electrons_per_atom": 4.4, "centre_eV": -4.87, "lower_mark_eV": -7.5, "upper_mark_eV": -2.2}}, "shares_within_0.3_eV_of_the_valence_band_top_percent": {"Fe 3d": 78, "Sb 5p": 12, "S 3p": 7, "the rest": 3}, "shares_within_0.3_eV_of_the_conduction_band_bottom_percent": {"Fe 3d": 70, "S 3p": 17, "Sb 5p": 7, "Sb 5s": 3, "the rest": 3}, "shares_of_the_highest_filled_state_percent": {"Fe 3d": 77, "Sb 5p": 13, "S 3p": 7, "the rest": 3}, "shares_of_the_lowest_empty_state_percent": {"Fe 3d": 61, "Sb 5p": 24, "S 3p": 7, "Sb 5s": 4, "the rest": 4}}, "ground_state": {"method": "r²SCAN", "program": "our DFT code", "energy_above_hull_meV_per_atom": 127, "magnetic_order": "none"}, "notes_on_the_results": {"notes": ["The remaining notes are on the crystal's structure and ground state.", "Another structure of this formula, a measured one (COD 9000017) in space group P2_1/c, lies 13 meV per atom below the crystal.", "Without spin–orbit coupling, a narrow gap in r²SCAN of a compound of Sb, Te, Hg or Tl can be too wide as well as too narrow."]}, "run_times": {"this_property": ["Our DFT code, r²SCAN single point with density of states (24 atoms, 75 k-points, 500-point k-mesh for the density of states): 70 s on 16 vCPUs (Intel Xeon)."]}}